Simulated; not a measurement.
{"formula": "UPd2Ge2", "space_group": "I4/mmm", "property": "Bader charges", "method": {"name": "r²SCAN, with Bader's analysis of the density", "program": "our DFT code", "known_error": "In our tests on over 100 crystals, our DFT code's and VASP's mean charges of an element differed by 0.01 e in the median, and by about 0.3 e at most, in perchlorates, where our DFT code's match a calculation with all the electrons."}, "notes": ["A Bader charge is not an oxidation state: in a salt it's usually smaller, and in an alloy it also counts how the atoms share the space.", "Our own script averages the atoms' charges, and gives any maximum of the density on a bond between two like atoms of a non-metal or metalloid to those atoms.", "Electrons between the atoms, as in an electride, count as an atom's unless the density has a maximum there.", "The values leave out spin–orbit coupling.", "The remaining notes are on the crystal's structure and ground state.", "A partly filled 5f shell has several states in r²SCAN, and a calculation can end in one that is up to 0.1 eV per atom above the lowest, with another gap and another ranking of the magnetic orders. In our tests, r²SCAN's volumes for metals with moments on uranium ran from 4% too small to 7% too large.", "DFT can miss strong correlation in the 5f bands of uranium, so the real states at the Fermi level may be quite different.", "r²SCAN can give a metal moments that are too large, or that the real one lacks, and can choose the wrong order."], "caution": "The crystal's structure or ground state is in some doubt; see the notes after the results.", "structure": {"cell": {"a": 4.209, "c": 10.454}, "sites": [["U", "2a", 0, 0, 0], ["Pd", "4d", 0, 0.5, 0.25], ["Ge", "4e", 0, 0, 0.3831]], "relaxed_in": "r²SCAN", "starting_structure": "a calculated one from the Materials Project"}, "values": {"mean_charges_e": {"U": 1.61, "Pd": -0.54, "Ge": -0.26}, "mean_basin_volumes_Å3": {"U": 21.9, "Pd": 18.2, "Ge": 17.1}}, "ground_state": {"method": "r²SCAN", "program": "our DFT code", "energy_above_hull_meV_per_atom": 0, "magnetic_order": "antiferromagnetic"}, "notes_on_the_results": {"notes": ["The remaining notes are on the crystal's structure and ground state.", "The ground state's moments on uranium are the spins alone, without the orbital moments that spin–orbit coupling brings. The real moments on uranium, and their order, may be quite different, and in many such metals they vanish.", "In its magnetic order, a distortion strains the crystal by up to 0.8% and shifts atoms by up to 0.02 Å, which is averaged out in the structure that is given."]}, "run_times": {"this_property": ["Our DFT code, r²SCAN single point with Bader charges (10 atoms, 480 k-points, spin-polarised): 42 s on 16 vCPUs (AMD EPYC)."]}}